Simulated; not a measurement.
{"formula": "Sr3Th3UN8", "space_group": "R-3m", "property": "effective masses", "method": {"name": "r²SCAN without spin–orbit coupling or phonons, as the bare bands' conductivity masses, averaged over each edge's carriers at 300 K", "program": "The DFT code and BoltzTraP2 26.3.1", "known_error": "We have no test on f bands, whose masses depend strongly on the functional."}, "notes": ["A carrier's mass is the harmonic mean over directions.", "The distance to the next band is the least at one k-point, among the states within 0.1 eV of the edge.", "In reality an actinide's 5f bands are much changed by spin–orbit coupling and by correlation, which are left out, so the figures for any edge that is made of them are only a rough guide.", "Coordinates of k are in the reciprocal axes of the conventional cell.", "The remaining notes are on the crystal's structure and ground state.", "In our tests against measurement, r²SCAN bound U₂N₃ too strongly, by 0.12 to 0.15 eV per atom, though it had UN's formation energy right.", "The gap in r²SCAN is typically 20 to 30% too narrow, by our tests.", "With spin–orbit coupling a gap in r²SCAN is usually too narrow, so it needn't be nearer the real one than the gap without."], "caution": "Some of these results are doubtful; see the notes after them.", "structure": {"cell": {"a": 7.321, "c": 18.124}, "sites": [["Sr", "9d", 0.5, 0, 0.5], ["Th", "9e", 0.5, 0, 0], ["U", "3a", 0, 0, 0], ["N", "6c", 0, 0, 0.2623], ["N", "18h", 0.1502, 0.8498, 0.0619]], "relaxed_in": "r²SCAN", "starting_structure": "a calculated one from the Alexandria database"}, "values": {"electron_mass_mₑ": 2.1, "electron_masses_by_direction_mₑ": {"in the ab plane": 2.1, "along c": 1.9}, "electron_density_of_states_mass_mₑ": 3.9, "effective_density_of_conduction_states_at_300_K_per_cm3": 2e+20, "conduction_bottom_at": "zone-boundary point k = (0, 0.5, 1)", "distance_to_the_next_conduction_band_eV": 0.47, "hole_mass_mₑ": 1.5, "hole_masses_by_direction_mₑ": {"in the ab plane": 1.1, "along c": 4.8}, "hole_density_of_states_mass_mₑ": 2.9, "effective_density_of_valence_states_at_300_K_per_cm3": 1.3e+20, "valence_top_at": "Γ", "distance_to_the_next_valence_band_eV": 0.0}, "ground_state": {"method": "r²SCAN", "program": "dft", "energy_above_hull_meV_per_atom": 34, "magnetic_order": "none"}, "notes_on_the_results": {"notes": ["Two bands meet at the valence top, to within 5 meV.", "HSE06 puts the conduction bottom at Γ, so the electrons' masses may differ from these."]}, "run_times": {"this_property": ["r²SCAN single point with band energies (15 atoms, 50 k-points, bands at 32 k-points): 23 s on 4 vCPUs (Intel Xeon).", "r²SCAN single point with band energies, 4 runs (15 atoms, 50 k-points): from 28 s to 41 s (both of those: bands at 320 k-points) on 16 vCPUs (Intel Xeon), summing to 2.2 min.", "BoltzTraP2, band interpolation and Boltzmann transport (15 atoms, 9 bands, 443 irreducible k-points): 5 s on 4 vCPUs (Intel Xeon).", "Together these used 37 vCPU-minutes."]}}